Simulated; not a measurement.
{"formula": "Ba2Ni3CuSi2", "space_group": "P3m1", "property": "Bader charges", "method": {"name": "r²SCAN, with Bader's analysis of the density", "program": "our DFT code", "known_error": "In our tests on over 100 crystals, our DFT code's and VASP's mean charges of an element differed by 0.01 e in the median, and by about 0.3 e at most, in perchlorates, where our DFT code's match a calculation with all the electrons."}, "notes": ["A Bader charge is not an oxidation state: in a salt it's usually smaller, and in an alloy it also counts how the atoms share the space.", "Our own script averages the atoms' charges, and gives any maximum of the density on a bond between two like atoms of a non-metal or metalloid to those atoms.", "Electrons between the atoms, as in an electride, count as an atom's unless the density has a maximum there."], "values": {"mean_charges_e": {"Ba": 1.17, "Ni": -0.5, "Cu": -0.33, "Si": -0.25}, "mean_basin_volumes_Å3": {"Ba": 28.1, "Ni": 16.3, "Cu": 16.1, "Si": 19.7}}, "structure": {"cell": {"a": 4.066, "c": 11.214}, "sites": [["Ba", "1a", 0, 0, 0], ["Ba", "1b", "1/3", "2/3", 0.4925], ["Ni", "1a", 0, 0, 0.274], ["Ni", "1a", 0, 0, 0.7189], ["Ni", "1b", "1/3", "2/3", 0.2139], ["Cu", "1b", "1/3", "2/3", 0.7763], ["Si", "1c", "2/3", "1/3", 0.2446], ["Si", "1c", "2/3", "1/3", 0.7368]], "relaxed_in": "r²SCAN", "starting_structure": "a calculated one from the Open Quantum Materials Database"}, "ground_state": {"method": "r²SCAN", "program": "our DFT code", "energy_above_hull_meV_per_atom": 34, "magnetic_order": "none"}, "run_times": {"this_property": ["Our DFT code, r²SCAN single point with Bader charges (8 atoms, 576 k-points): 47 s on 4 vCPUs (AMD EPYC)."]}}